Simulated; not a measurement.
{"conductor": "TiN (rock salt)", "boundary": "Σ7 (321)[-111] symmetric tilt boundary", "disorientation_deg": 38.2, "series": ["The resistance of grain boundaries in TiN (rock salt): symmetric tilt about [-111]", "The resistance of grain boundaries in TiN (rock salt): symmetric tilt about [11-2]", "The resistance of the Σ7 (321)[-111] symmetric tilt boundary in cubic conductors"], "method": "Landauer transmission at zero bias between two semi-infinite perfect crystals, from plane-wave PAW DFT in our DFT code, in r²SCAN, PBEsol and LAK (the meta-GGA of Lebeda, Aschebrock and Kümmel), all on one structure. The junction's potential comes from a slab of 172 atoms, with about 15 Å or more of each crystal, k-points that span 57 Å or more, Fermi–Dirac occupations at 300 K and no search for lower electronic states. Each crystal's potential comes from a bulk run of its own. The plane waves fade out smoothly around 510 eV in r²SCAN, 480 eV in PBEsol and 570 eV in LAK. The conductance per area, G, is averaged over the electrons' energies at 300 K, with the atoms at rest, and is summed over 418 inequivalent k-points in r²SCAN, which the program refined. With G₁ and G₂ the perfect crystals' ballistic conductances, the specific resistance is 1/G − (1/G₁ + 1/G₂)/2, a formula that takes the arriving electrons' directions to be randomised. 1 fΩ m² is 10⁻¹⁵ Ω m². In r²SCAN, PBEsol and LAK we left out the program's second self-consistent run, at 300 K and on refined k-points.", "structure_found_by": "The clean boundary is flat, ordered and at 0 K. 1,508 trials on interatomic potentials, ranked by the learned potential PET-MAD, proposed its forms, at the crystal's own composition. r²SCAN relaxed the best in a periodic bicrystal, whose boundaries are about 13 Å apart, and this is the lowest that ended soundly, or the simplest that ties with it. It was then set between two perfect crystals at r²SCAN's lattice, which were held at the offset of that bicrystal's grains, and r²SCAN relaxed the 19 Å between them again, in a slab with about 7 Å or more of each.", "tests": "On 15 ordered grain boundaries in 11 conductors, 25 Å of each crystal in the slab changed the resistance by at most 0.5%. Relaxing a region about 10 Å thicker around each of those boundaries changed its resistance by at most 2%. As a second code, SIESTA with TBtrans repeated 200 of our smaller ordered boundaries in PBEsol, on the same structures and by the same formula. Of those, 95 had a guest, and 183 were drawn at random. It gave no result on 2 more. Our DFT code's whole resistance differed from SIESTA's by a median 1.3%, and by at most 20%.", "lab_check": "We found no usable measurement of the resistance of a boundary or fault in such a compound. On elemental metals' clean boundaries this method missed its lab check, as in earlier studies, since real polycrystals resisted up to several times as much.", "doubts": ["Some of these results are doubtful; see the notes after them."], "results": {"r²SCAN": {"specific_resistance_fOhm_m2": 1.05, "conductance_per_fOhm_m2": 0.5448, "perfect_crystal's_ballistic_conductance_per_fOhm_m2": 1.28, "percent_of_channels_reflected": 57.4, "program's_estimate_of_the_k_sum's_error_in_the_conductance_percent": 0.6}, "PBEsol": {"specific_resistance_fOhm_m2": 1.04, "conductance_per_fOhm_m2": 0.5492, "perfect_crystal's_ballistic_conductance_per_fOhm_m2": 1.28, "percent_of_channels_reflected": 57.0, "program's_estimate_of_the_k_sum's_error_in_the_conductance_percent": 0.6}, "LAK": {"specific_resistance_fOhm_m2": 1.06, "conductance_per_fOhm_m2": 0.5442, "perfect_crystal's_ballistic_conductance_per_fOhm_m2": 1.28, "percent_of_channels_reflected": 57.5, "program's_estimate_of_the_k_sum's_error_in_the_conductance_percent": 0.6}}, "range_across_methods_as_percent_of_their_mean": 1.8, "resistivity_that_one_such_boundary_across_a_line_every_10_nm_would_add_uOhm_cm": {"r²SCAN": 10.5, "PBEsol": 10.4, "LAK": 10.6}, "copper_calculated_likewise": {"boundary": "Σ5 (210)[001] symmetric tilt boundary", "specific_resistance_fOhm_m2": {"r²SCAN": 0.142, "PBEsol": 0.14, "LAK": 0.146}, "this_boundary's_over_that": {"r²SCAN": 7.4, "PBEsol": 7.4, "LAK": 7.3}}, "the_boundary": {"about": "In r²SCAN, for the clean boundary in the periodic bicrystal. A bond joins unlike atoms within 2.64 Å. An atom is disturbed if its neighbours lie, as a root mean square, over a tenth of the shortest bond from their places in either grain.", "lattice_constants_A": [4.232, 4.232, 4.232], "energy_J_m2": 2.45, "excess_volume_A3_per_A2": 0.44, "repeat's_area_A2": 33.5, "the_boundary's_plane_is": "no mirror or glide plane", "disturbed_atoms_per_nm2": 50.7, "net_bonds_missing_per_nm2": 11.9, "shortest_distances_A": {"bicrystal": {"N–N": 2.45, "N–Ti": 1.96, "Ti–Ti": 2.52}, "bulk": {"N–N": 2.99, "N–Ti": 2.12, "Ti–Ti": 2.99}}}, "its_electrons": {"method": "r²SCAN", "percent_reflected_at_0.15_eV_below_the_Fermi_level_at_it_and_0.15_eV_above": [58, 58, 57], "least_and_most_Bader_charge_e": {"between_the_crystals": {"N": [-1.84, -1.65], "Ti": [1.55, 1.88]}, "in_the_lower_crystal": {"N": -1.83, "Ti": 1.83}}}, "structure": {"repeat_in_the_plane_A": [[4.8869, 4.5713, 0.0], [-2.4434, 4.5713, 0.0]], "lower_crystal": {"fills_the_heights_below_A": 3.573, "vectors_A": [[-2.4434, 4.5713, 0.0], [-4.8869, -4.5713, 0.0], [0.0, -2.9387, 0.5655]], "atoms_A": [["Ti", 2.407, 4.776, 3.29], ["N", 3.629, 5.429, 6.683]]}, "atoms_between_A": [["N", 3.627, 6.411, 3.859], ["Ti", -0.048, 6.416, 3.86], ["N", 3.628, 3.473, 4.416], ["Ti", -0.037, 3.476, 4.42], ["N", 1.182, 5.104, 4.985], ["Ti", -0.03, 0.53, 4.977], ["N", 1.182, 2.168, 5.555], ["Ti", 2.398, 6.736, 5.559], ["N", -1.262, 3.798, 6.113], ["Ti", 2.418, 3.794, 6.112], ["N", 3.623, 5.428, 6.692], ["Ti", -0.046, 5.425, 6.7], ["Ti", -0.046, 2.492, 7.226], ["N", 1.186, 7.062, 7.239], ["Ti", 2.409, 8.691, 7.812], ["N", 1.176, 4.122, 7.818], ["N", 1.189, 1.185, 8.373], ["Ti", 2.386, 5.769, 8.407], ["Ti", 2.425, 2.837, 8.904], ["N", -1.272, 2.822, 8.95], ["N", 3.615, 4.444, 9.527], ["Ti", -0.042, 4.406, 9.572], ["Ti", -0.047, 1.516, 10.032], ["N", 1.177, 6.084, 10.054], ["N", 1.157, 3.151, 10.638], ["Ti", 2.422, 7.688, 10.723], ["N", -1.281, 4.762, 11.257], ["Ti", 2.307, 4.794, 11.294], ["Ti", -0.051, 6.468, 11.59], ["N", 3.648, 6.423, 11.618], ["N", 3.473, 3.519, 12.554], ["Ti", -0.311, 3.459, 12.8], ["Ti", -0.183, 0.577, 12.801], ["N", 1.048, 5.112, 12.829], ["N", 3.693, 6.365, 14.065], ["Ti", -0.055, 6.293, 14.111], ["Ti", 2.334, 4.735, 14.339], ["N", -1.247, 4.682, 14.394], ["N", 1.247, 3.074, 15.037], ["Ti", 2.563, 7.612, 15.082], ["N", 1.264, 6.005, 15.601], ["Ti", 0.024, 1.432, 15.628], ["Ti", 0.069, 4.325, 16.129], ["N", 3.685, 4.358, 16.146], ["N", -1.198, 2.74, 16.739], ["Ti", 2.507, 2.744, 16.766], ["Ti", 2.468, 5.657, 17.255], ["N", -1.179, 5.671, 17.306], ["N", 1.259, 4.036, 17.866], ["Ti", 2.483, 8.619, 17.883], ["N", 1.265, 6.976, 18.435], ["Ti", 0.017, 2.417, 18.432], ["N", 3.699, 5.346, 18.991], ["Ti", 0.03, 5.348, 18.99], ["N", -1.186, 3.717, 19.569], ["Ti", 2.488, 3.714, 19.571], ["N", 1.252, 2.086, 20.119], ["Ti", 2.474, 6.651, 20.12], ["N", 1.255, 5.023, 20.696], ["Ti", 0.048, 0.445, 20.707], ["N", 1.258, 7.962, 21.261], ["Ti", 0.037, 3.392, 21.256], ["N", 3.702, 6.327, 21.822], ["Ti", 0.033, 6.331, 21.825]], "upper_crystal": {"fills_the_heights_above_A": 22.107, "vectors_A": [[2.4434, -4.5713, 0.0], [4.8869, 4.5713, 0.0], [0.0, 2.9387, 0.5655]], "atoms_A": [["Ti", 0.036, 4.367, 16.168], ["N", -1.185, 3.714, 19.562]]}}, "notes_on_the_results": {"doubts": ["In the transmission's longer slab r²SCAN leaves a force of 0.16 eV/Å on a relaxed atom."]}, "run_times": ["r²SCAN relaxation between two leads, in our DFT code (112 atoms): 141 s on 32 vCPUs (AMD EPYC).", "r²SCAN transmission in our DFT code (172 atoms): 2,516 s on 32 vCPUs (Intel Xeon).", "PBEsol transmission in our DFT code (172 atoms): 1,082 s on 32 vCPUs (AMD EPYC).", "LAK transmission in our DFT code (172 atoms): 3,245 s on 32 vCPUs (Intel Xeon)."]}